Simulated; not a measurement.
{"material": "amorphous Hf₀.₉Si₀.₁O₁.₄₅N₀.₃₆ on 4H-SiC", "family": "amorphous insulators on GaN and silicon carbide", "design": {"channel": "4H-SiC", "host": "Hf", "guest": "Si", "share": 0.1, "nitrogen": 0.2}, "what": "one cell of amorphous Hf₀.₉Si₀.₁O₁.₄₅N₀.₃₆", "formula": "Hf34N14O55Si4", "method": "Quenched from the melt with the learned potential PET-MAD, which also gave the vibrations, and relaxed with its cell in r²SCAN (our DFT code). The gap with vibrations is from one snapshot, so its difference from the gap at rest is noisy. A gap is at Γ. It passes over one filled level for every 20 anions, and up to as many empty ones that are spread over fewer than ten atoms. The optical permittivity is from r²SCAN in VASP.", "check_against_measurements": {"summary": "Barriers for holes were compared with 18 photoemission values from three groups, mostly of simple oxides on GaN. A change of insulator within one group's values was 0.63 eV off, against 1.03 eV for predicting no change, but among the metal oxides alone it was hardly better than predicting no change. Barriers for electrons failed the same check (1.6 eV off, no better than no change), and oxynitrides, the interface's own dipole and the other properties are unchecked.", "properties": {"barrier for holes": {"bar": "missed, with an error in a change of 0.63 eV, where 0.5 was allowed and predicting no change gives 1.03", "least_change_taken_as_resolved": "0.65 eV"}}, "failed": {"barrier for electrons": "an error in a change of 1.63 eV, against a bar of 0.50 and 1.60 for predicting no change"}}, "known_limit": "Against 12 measured cases on GaN and SiC, ten of this method's conduction edges were within about 0.8 eV, as often high as low. MgO's was about 3 eV too low, and that of an oxide of Al and Ti 1.5 eV too high. So a change in the barrier for electrons between insulators was no better than predicting none.", "caveats": ["By our own rule, a cell is partly crystallised if its cations' strongest Bragg peak is over half a perfect crystal's. Glassy ones have 0.15 to 0.4 of it, and some lie between.", "The hybrid's gaps of these glasses can miss those of real films by about 2 eV either way. Silica's is 9.9 eV against a measured 8.9 (Afanas'ev and Stesmans, 2000), and MgO's barriers on GaN are 2.3 eV for holes and 0.1 for electrons, against a measured 1.2 and 2.8 (Supardan and colleagues, 2019)."], "quench_ps": 14.1, "partly_crystallised": false, "density_g_cm3": 8.394, "optical_permittivity_zz": 4.34, "gap_ev": {"r2scan": 3.505, "hse06": 4.376, "dielectric_dependent_pbe0": 4.964, "dielectric_dependent_pbe0_with_vibrations": 4.854}, "cations": {"Hf": {"anions_around": 6.206, "median_bond_angstrom": 2.129}, "Si": {"anions_around": 4.25, "median_bond_angstrom": 1.65}}, "largest_force_left_ev_angstrom": 0.041, "structure_from_learned_potential": {"lattice_angstrom": [[11.303, 0.0, 0.0], [0.0, 11.303, 0.0], [0.0, 0.0, 11.303]], "sites_fractional": [["Hf", 0.705, 0.5378, 0.9456], ["Hf", 0.058, 0.3735, 0.4056], ["Hf", 0.7554, 0.8265, 0.0421], ["O", 0.328, 0.8646, 0.6513], ["O", 0.6187, 0.7503, 0.3194], ["Hf", 0.669, 0.577, 0.2164], ["O", 0.489, 0.1178, 0.8185], ["Hf", 0.4102, 0.5633, 0.7788], ["N", 0.4414, 0.0696, 0.3739], ["O", 0.1721, 0.9515, 0.8035], ["O", 0.8309, 0.454, 0.8524], ["Si", 0.4726, 0.7559, 0.3046], ["O", 0.361, 0.5396, 0.6025], ["Si", 0.3434, 0.1741, 0.028], ["N", 0.0068, 0.4485, 0.2444], ["O", 0.1905, 0.0337, 0.4878], ["O", 0.3177, 0.291, 0.4799], ["O", 0.991, 0.5062, 0.5197], ["O", 0.8132, 0.6971, 0.9133], ["Hf", 0.5644, 0.0019, 0.26], ["O", 0.46, 0.2612, 0.0123], ["Hf", 0.7874, 0.8287, 0.3439], ["N", 0.4165, 0.353, 0.2464], ["N", 0.9417, 0.0125, 0.3298], ["O", 0.556, 0.0998, 0.1216], ["Si", 0.9154, 0.7403, 0.8213], ["Hf", 0.9609, 0.6859, 0.515], ["Hf", 0.7926, 0.0951, 0.0957], ["O", 0.9858, 0.305, 0.7576], ["Hf", 0.3343, 0.209, 0.3189], ["Hf", 0.4058, 0.4648, 0.393], ["O", 0.5702, 0.4605, 0.0689], ["O", 0.4503, 0.6107, 0.2865], ["N", 0.722, 0.1762, 0.2463], ["O", 0.9153, 0.8942, 0.0367], ["O", 0.3242, 0.1181, 0.1617], ["Hf", 0.178, 0.797, 0.7055], ["O", 0.8195, 0.412, 0.6155], ["O", 0.0409, 0.6601, 0.0752], ["Hf", 0.7994, 0.1216, 0.3938], ["Hf", 0.1154, 0.3538, 0.1275], ["O", 0.8818, 0.3116, 0.3822], ["O", 0.8769, 0.0658, 0.5689], ["O", 0.3398, 0.4211, 0.8502], ["Hf", 0.3623, 0.9967, 0.7924], ["Hf", 0.9464, 0.6166, 0.2058], ["O", 0.6948, 0.9774, 0.4067], ["Hf", 0.0288, 0.9666, 0.923], ["O", 0.3932, 0.5988, 0.97], ["N", 0.4523, 0.8557, 0.1852], ["Hf", 0.3577, 0.9664, 0.4947], ["O", 0.8863, 0.8775, 0.7832], ["O", 0.2725, 0.6782, 0.7993], ["O", 0.045, 0.8423, 0.5758], ["O", 0.1479, 0.6492, 0.5935], ["Hf", 0.8047, 0.9185, 0.628], ["Hf", 0.8427, 0.3491, 0.2037], ["O", 0.4044, 0.8081, 0.4178], ["O", 0.2202, 0.5002, 0.0855], ["O", 0.6698, 0.3956, 0.2715], ["N", 0.2642, 0.7918, 0.0303], ["O", 0.7696, 0.2054, 0.7717], ["O", 0.9253, 0.1055, 0.9177], ["Hf", 0.5898, 0.2772, 0.1451], ["O", 0.7996, 0.725, 0.1912], ["Hf", 0.8768, 0.2829, 0.9139], ["Hf", 0.1779, 0.6429, 0.9692], ["N", 0.985, 0.7493, 0.3477], ["O", 0.0931, 0.5215, 0.8406], ["O", 0.6556, 0.9697, 0.695], ["O", 0.5795, 0.5624, 0.8199], ["O", 0.1178, 0.0218, 0.0651], ["Hf", 0.8693, 0.2373, 0.6275], ["O", 0.0289, 0.3545, 0.974], ["Hf", 0.1685, 0.3464, 0.8471], ["Hf", 0.2156, 0.1932, 0.5901], ["O", 0.5558, 0.4522, 0.4772], ["Hf", 0.0658, 0.9099, 0.405], ["N", 0.2434, 0.2819, 0.01], ["Hf", 0.7246, 0.4152, 0.4603], ["O", 0.6208, 0.6927, 0.0493], ["N", 0.7341, 0.2607, 0.0271], ["N", 0.149, 0.2463, 0.2854], ["O", 0.7285, 0.9357, 0.1859], ["Hf", 0.972, 0.4798, 0.7105], ["O", 0.1641, 0.4168, 0.6526], ["O", 0.9163, 0.6535, 0.7071], ["Hf", 0.0608, 0.1004, 0.2175], ["O", 0.7034, 0.9834, 0.9643], ["O", 0.2184, 0.4912, 0.4316], ["O", 0.7828, 0.5617, 0.3644], ["N", 0.805, 0.7811, 0.5182], ["Si", 0.2195, 0.5257, 0.574], ["O", 0.7225, 0.2346, 0.5133], ["N", 0.9459, 0.2089, 0.1368], ["Hf", 0.277, 0.9372, 0.1259], ["O", 0.0449, 0.2425, 0.536], ["O", 0.2082, 0.1982, 0.7626], ["Hf", 0.4459, 0.7651, 0.0089], ["O", 0.4614, 0.865, 0.8703], ["O", 0.0534, 0.7624, 0.8618], ["N", 0.805, 0.5128, 0.1129], ["Hf", 0.6511, 0.081, 0.8255], ["O", 0.3627, 0.0846, 0.628], ["O", 0.3297, 0.0445, 0.9667], ["Hf", 0.3822, 0.4284, 0.0402], ["O", 0.1804, 0.9408, 0.2748]]}, "structure_after_r2scan": {"lattice_angstrom": [[11.147, 0.008, -0.147], [0.008, 11.343, 0.029], [-0.147, 0.029, 11.355]], "sites_fractional": [["Hf", 0.7084, 0.5425, 0.9448], ["Hf", 0.0577, 0.3752, 0.4054], ["Hf", 0.7455, 0.8279, 0.0388], ["O", 0.3227, 0.8711, 0.656], ["O", 0.6273, 0.746, 0.3121], ["Hf", 0.6715, 0.5795, 0.215], ["O", 0.4894, 0.1228, 0.8258], ["Hf", 0.4064, 0.5618, 0.7821], ["N", 0.4535, 0.0733, 0.3879], ["O", 0.1712, 0.9529, 0.8109], ["O", 0.8295, 0.4538, 0.8506], ["Si", 0.4801, 0.7605, 0.3035], ["O", 0.3629, 0.5403, 0.6064], ["Si", 0.3602, 0.1701, 0.0536], ["N", 0.0119, 0.4498, 0.2411], ["O", 0.1976, 0.043, 0.4775], ["O", 0.3286, 0.2948, 0.4787], ["O", 0.9849, 0.5028, 0.5206], ["O", 0.8033, 0.7043, 0.9054], ["Hf", 0.5697, 0.015, 0.2679], ["O", 0.4676, 0.2697, 0.0078], ["Hf", 0.8012, 0.8326, 0.3325], ["N", 0.417, 0.3616, 0.2439], ["N", 0.9481, 0.0018, 0.3289], ["O", 0.4841, 0.1294, 0.1542], ["Si", 0.8964, 0.7491, 0.8049], ["Hf", 0.9587, 0.6818, 0.5137], ["Hf", 0.8143, 0.0862, 0.0937], ["O", 0.9872, 0.3023, 0.7586], ["Hf", 0.3475, 0.2113, 0.3213], ["Hf", 0.4049, 0.4714, 0.3892], ["O", 0.5749, 0.4651, 0.071], ["O", 0.4459, 0.6181, 0.2863], ["N", 0.7055, 0.1524, 0.2379], ["O", 0.9041, 0.9037, 0.0357], ["O", 0.2774, 0.1156, 0.1789], ["Hf", 0.1747, 0.7992, 0.7094], ["O", 0.8184, 0.4028, 0.6169], ["O", 0.0407, 0.6661, 0.0691], ["Hf", 0.8164, 0.1276, 0.3817], ["Hf", 0.1252, 0.3522, 0.1331], ["O", 0.8811, 0.3119, 0.3705], ["O", 0.8748, 0.0614, 0.5646], ["O", 0.3375, 0.4201, 0.8533], ["Hf", 0.3547, 0.0072, 0.7994], ["Hf", 0.9535, 0.6197, 0.202], ["O", 0.7053, 0.9783, 0.4102], ["Hf", 0.0312, 0.9637, 0.9295], ["O", 0.391, 0.6, 0.9716], ["N", 0.456, 0.8586, 0.1834], ["Hf", 0.365, 0.9689, 0.5013], ["O", 0.8512, 0.8767, 0.756], ["O", 0.2696, 0.6792, 0.8029], ["O", 0.0535, 0.8361, 0.5731], ["O", 0.1421, 0.639, 0.607], ["Hf", 0.7701, 0.9237, 0.5951], ["Hf", 0.8509, 0.3547, 0.1919], ["O", 0.4232, 0.8163, 0.4201], ["O", 0.2204, 0.5002, 0.0841], ["O", 0.6803, 0.3921, 0.2651], ["N", 0.2606, 0.7915, 0.028], ["O", 0.7673, 0.1931, 0.7693], ["O", 0.9271, 0.1068, 0.9285], ["Hf", 0.5942, 0.2805, 0.1435], ["O", 0.8048, 0.7276, 0.1839], ["Hf", 0.871, 0.282, 0.905], ["Hf", 0.1776, 0.639, 0.9684], ["N", 0.988, 0.7447, 0.3474], ["O", 0.095, 0.5116, 0.8425], ["O", 0.6217, 0.9679, 0.6737], ["O", 0.5774, 0.563, 0.8211], ["O", 0.1124, 0.0089, 0.0736], ["Hf", 0.8704, 0.2288, 0.6272], ["O", 0.0245, 0.3412, 0.984], ["Hf", 0.1715, 0.3362, 0.8559], ["Hf", 0.2214, 0.2016, 0.5895], ["O", 0.5622, 0.4565, 0.4648], ["Hf", 0.0745, 0.9003, 0.406], ["N", 0.2526, 0.2777, 0.0206], ["Hf", 0.7325, 0.4142, 0.4547], ["O", 0.6176, 0.6931, 0.0479], ["N", 0.748, 0.2625, 0.0368], ["N", 0.157, 0.2583, 0.2991], ["O", 0.7236, 0.9345, 0.1818], ["Hf", 0.9703, 0.4785, 0.7101], ["O", 0.1708, 0.4054, 0.6481], ["O", 0.9071, 0.6497, 0.703], ["Hf", 0.0863, 0.0991, 0.2313], ["O", 0.6937, 0.9899, 0.9655], ["O", 0.216, 0.4963, 0.4336], ["O", 0.7898, 0.5595, 0.36], ["N", 0.8047, 0.7785, 0.5051], ["Si", 0.2199, 0.5218, 0.5769], ["O", 0.7303, 0.2317, 0.5014], ["N", 0.9541, 0.1959, 0.1623], ["Hf", 0.2805, 0.9303, 0.1314], ["O", 0.0412, 0.2395, 0.5345], ["O", 0.2132, 0.1937, 0.7651], ["Hf", 0.4424, 0.7673, 0.0061], ["O", 0.4602, 0.8716, 0.8715], ["O", 0.0354, 0.7744, 0.8524], ["N", 0.809, 0.5196, 0.1097], ["Hf", 0.6453, 0.0669, 0.8125], ["O", 0.3631, 0.0896, 0.6323], ["O", 0.339, 0.0452, 0.9839], ["Hf", 0.3867, 0.4302, 0.0423], ["O", 0.192, 0.9194, 0.282]]}, "run_times": ["r²SCAN and HSE06 on the channel's crystal in our DFT code (8 atoms): 8 s on 16 vCPUs (Intel Xeon).", "melt, quench and vibrations of the glass with PET-MAD, 6 runs (107 atoms): 871 to 2,624 s each on 4 vCPUs (AMD EPYC, Intel Xeon).", "r²SCAN relaxation of the glass in our DFT code, 6 runs (107 atoms): 244 to 1,054 s each on 16 vCPUs (AMD EPYC, Intel Xeon).", "levels of the glass in our DFT code, once with HSE06 and twice with dielectric-dependent PBE0, 6 runs (107 atoms): 476 to 722 s each on 16 vCPUs (AMD EPYC, Intel Xeon).", "melt and quench of the insulator on the channel with PET-MAD, 10 runs (272 atoms): 1,197 to 1,606 s each on 16 vCPUs (AMD EPYC).", "r²SCAN relaxation of the stack in our DFT code, 10 runs (368 atoms): 251 to 639 s each on 16 vCPUs (Intel Xeon)."]}